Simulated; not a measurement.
{"formula": "CaScZn17", "space_group": "R3m", "property": "plasma frequency and Fermi velocity", "method": {"name": "r²SCAN", "program": "The DFT code and BoltzTraP2 26.3.1", "known_error": "In our tests on 28 metals, its plasma frequencies missed the measured ones by 13% in the median and were mostly too high, most of all in the magnets Fe and FeSn, at 1.7 and 2.6 times the measured."}, "notes": ["BoltzTraP2 interpolated the bands from 552 irreducible k-points. The sums over the Fermi surface are at 300 K, without spin–orbit coupling. The plasma frequency is Drude's, unscreened. All electrons are taken to have one mean free path λ, which isn't calculated. Correlations that make electrons heavier are left out."], "values": {"plasma_frequency_eV": 4.01, "rms_fermi_velocity_1e5_m_per_s": 6.25, "resistivity_times_mean_free_path_1e-16_ohm_m2": 20.4, "lowest_plasma_frequency_eV": 3.7, "highest_plasma_frequency_eV": 4.15, "resistivity_times_mean_free_path_along_best_axis_1e-16_ohm_m2": 19.1, "resistivity_times_mean_free_path_along_worst_axis_1e-16_ohm_m2": 23.9}, "structure": {"cell": {"a": 8.826, "c": 12.944}, "sites": [["Ca", "3a", 0, 0, 0.0008], ["Sc", "3a", 0, 0, 0.3302], ["Zn", "3a", 0, 0, 0.5602], ["Zn", "3a", 0, 0, 0.7603], ["Zn", "9b", 0.1654, 0.8346, 0.1495], ["Zn", "9b", 0.168, 0.832, 0.4975], ["Zn", "9b", 0.1741, 0.8259, 0.8442], ["Zn", "18c", 0.0358, 0.3668, 0.3304]], "relaxed_in": "r²SCAN", "starting_structure": "a calculated one from the Alexandria database"}, "ground_state": {"method": "r²SCAN", "program": "dft", "energy_above_hull_meV_per_atom": 19, "magnetic_order": "none"}, "notes_on_the_results": {"notes": ["The plasma frequency is 4.15 eV in the ab plane and 3.70 along c, with a root mean square of 4.01. On their own k-mesh, these sums have 0.24 states per eV and atom at the Fermi level.", "The resistivity times λ is 19.1 × 10⁻¹⁶ Ω m² in the ab plane and 23.9 along c, with a harmonic mean of 20.4."]}, "run_times": {"this_property": ["r²SCAN single point with band energies, 7 runs (19 atoms, 175 k-points): from 19 s (bands at 98 k-points) to 2.0 min (bands at 552 k-points) on 16 vCPUs (AMD EPYC), summing to 7.2 min.", "BoltzTraP2, band interpolation and Boltzmann transport, 4 runs (19 atoms, 6 bands): from 3 s (44 irreducible k-points) to 6 s (552 irreducible k-points) on 4 vCPUs (AMD EPYC), summing to 18 s.", "Together these used 1.9 vCPU-hours."]}}